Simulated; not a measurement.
{"formula": "YbAlB4", "space_group": "Cmmm", "property": "Bader charges", "method": {"name": "r²SCAN, with Bader's analysis of the density", "program": "our DFT code", "known_error": "In our tests on over 100 crystals, our DFT code's and VASP's mean charges of an element differed by 0.01 e in the median, and by about 0.3 e at most, in perchlorates, where our DFT code's match a calculation with all the electrons."}, "notes": ["Sites are numbered by element in the order of the structure's list, and are given only where an element's atoms differ by 0.05 e or more.", "A Bader charge is not an oxidation state: in a salt it's usually smaller, and in an alloy it also counts how the atoms share the space.", "Our own script averages the atoms' charges, and gives any maximum of the density on a bond between two like atoms of a non-metal or metalloid to those atoms.", "Electrons between the atoms, as in an electride, count as an atom's unless the density has a maximum there.", "The values leave out spin–orbit coupling.", "The remaining notes are on the crystal's structure and ground state.", "r²SCAN binds trivalent Yb too weakly, by about 0.6 eV for each Yb atom beyond its usual error, and divalent YbCl₂ by 0.4, in our tests against measurement. It also puts Yb's filled 4f levels too high, which narrows the gap of a compound of divalent Yb or closes it."], "values": {"mean_charges_e": {"Yb": 1.48, "Al": 2.24, "B": -0.93}, "charges_of_unlike_sites_e": {"B1": -1.0, "B2": -1.1, "B3": -0.81}, "mean_basin_volumes_Å3": {"Yb": 12.8, "Al": 4.5, "B": 10.5}}, "structure": {"cell": {"a": 7.324, "b": 9.351, "c": 3.469}, "sites": [["Yb", "4i", 0, 0.1994, 0], ["Al", "4g", 0.3175, 0, 0], ["B", "4h", 0.1201, 0, 0.5], ["B", "4j", 0, 0.4075, 0.5], ["B", "8q", 0.2226, 0.3401, 0.5]], "relaxed_in": "r²SCAN", "starting_structure": "a calculated one from the Materials Project"}, "ground_state": {"method": "r²SCAN", "program": "our DFT code", "energy_above_hull_meV_per_atom": 0, "magnetic_order": "none"}, "notes_on_the_results": {"notes": ["The remaining notes are on the crystal's structure and ground state.", "Spin–orbit coupling takes the ground state's density of states at the Fermi level from 0.31 to 0.46 per eV per atom."]}, "run_times": {"this_property": ["Our DFT code, r²SCAN single point with Bader charges (12 atoms, 686 k-points): 48 s on 4 vCPUs (AMD EPYC)."]}}